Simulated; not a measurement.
{"property": "binding of a point defect to a dislocation", "host": "Si", "host_structure": "diamond-cubic", "dislocation": "Frank partial of vacancy type", "burgers_vector": "1/3⟨111⟩, 3.14 Å long", "line": "⟨110⟩", "fault_plane": "{111}", "form": "5/7 ring, with every atom fourfold (rings as seen along the line), which in r²SCAN lies 0.07 eV/Å above the lowest form found", "defect": "Co in place of Si", "series": ["Substitutes for Si, and its vacancy, at the Frank partial of vacancy type in Si, by defect", "Co in place of Si at the dislocations of Si, by dislocation", "Substitutional Co at the Frank partial of vacancy type in diamond-cubic elements, by host"], "definition": "The defect's energy in the perfect crystal less that at its best place found at the core, each over the same cell without it, so that a positive value means attraction. The defect is defined by the atoms added and removed, and may take any shape. The main value has the Fermi level at the middle of each method's own gap, and on each side the charge that HSE06 makes stable there, among those found. The cores' own bands keep their filling.", "cell": "A periodic cell of 616 atoms, 15.4 Å long along the line, has two straight dislocations of opposite sign, joined by a ribbon of intrinsic stacking fault. Each lies 16 Å from the nearest other, and the cell was strained to cancel its mean stress, except along the line. One dislocation takes the defect.", "method": "Plane-wave PAW DFT in our DFT code, at 0 K, with no vibrations or spin–orbit coupling. Every run has a cutoff of 330 eV (the middle of its fade, and below the program's default for many elements) and Gaussian smearing of 0.01 eV. r²SCAN relaxed the structures, at its own lattice. The values in HSE06 and a dielectric-dependent r²SCAN hybrid (8.5% exact exchange, which is 1/ε∞ in r²SCAN) are single points on those. Each supercell's energy follows our DFT code's search for lower electronic states, magnetic ones included. The reference is a perfect supercell of 576 atoms with the same length along the line. Forces are under 0.02 eV/Å, at the k-point (¼, ¼, ¼). Charged cells have Kumagai and Oba's correction, with r²SCAN's static permittivity (a mean of 11.7), and the two cells are aligned by the potential at the atoms farthest from the cores. A charge counts only where our own test finds its carriers bound to the defect, and not spread through the cell or along a core. A carrier that only a hybrid's own relaxation would trap is missed.", "search": "At the core the learned potential PET-OMat made 65 relaxations, from unlike sites and from random leaps. At each charge of the main search another learned potential relaxed 45 starts. DFT relaxed 12 structures: the lowest of those and some sites picked for their strain or bonding, and at other charges its own lowest. The perfect crystal was searched likewise, with 10 in DFT.", "known_errors": "This kind of calculation missed its small check against measurements. In Si, r²SCAN binds neutral O 44% and neutral B 90% more strongly than measured, and neutral Au 53% more weakly, though measurements average over sites. A weaker check of sites, mostly against images of nitride alloys, passed with 9 of 10: in eight cases in GaN, AlN and diamond (four from one experiment) r²SCAN puts the solute on the observed side of the core, as its size alone would, and in GaN it picks the dislocation that gathers more Al, but not the one that gathers more Mg. Binding energies in other hosts, and the charge levels, are unchecked. In 15 repeats, a cell with 1.8 times the atoms changed r²SCAN's binding by 0.025 eV (3%) on average, and by up to 0.08 eV (20%) for a charged dopant in GaAs. In 5, a longer line changed it by 0.016 eV (1%) on average. In 29 random cases, two searches from different seeds, one twice as wide and neither with exchanges of atoms, gave main values within 0.05 eV in 25. For a vacancy and an interstitial in SiC they differed by 0.6 and 0.7 eV (19 and 66%). In 6 cases the energy at some charge differed by over 0.1 eV, so the other charges and the levels are less sure. On 67 bindings in 14 semiconductors, r²SCAN in VASP differed by 0.024 eV (2%) on average, and at most by 0.18 eV (43%), for Cu in InP. That leaves out five in which VASP ended in another spin state, and those in which it gave no value. In 58 tests of r²SCAN, PBEsol and RPBE on small cells, these settings gave forces within 0.5% of those at 600 eV with the default cores.", "charge": {"at_the_core": 0, "in_the_perfect_crystal": -1}, "binding_energy_eV": {"r²SCAN": 1.74, "HSE06": 1.59, "dielectric-dependent r²SCAN hybrid": 1.59}, "agreement": "All find attraction. They span 0.15 eV, or 9% of their mean size.", "by_charge": {"+1": {"r²SCAN at the core": "7 Si at 2.19–2.66 Å, 0.0 μB", "r²SCAN in the perfect crystal": "4 Si at 2.25 Å, 0.0 μB", "binding_eV": {"r²SCAN": 1.82, "HSE06": 1.99}}, "0": {"r²SCAN at the core": "6 Si at 2.20–2.36 Å, 1.0 μB", "r²SCAN in the perfect crystal": "4 Si at 2.24–2.25 Å, 1.0 μB", "binding_eV": {"r²SCAN": 1.64, "HSE06": 1.66}}, "−1": {"r²SCAN at the core": "6 Si at 2.18–2.33 Å, 0.0 μB", "r²SCAN in the perfect crystal": "4 Si at 2.25–2.26 Å, 2.0 μB", "binding_eV": {"r²SCAN": 1.8, "HSE06": 1.48}}, "−2": {"r²SCAN at the core": "not calculated", "r²SCAN in the perfect crystal": "4 Si at 2.25 Å, 3.0 μB, and metastable, as freeing carriers to a band gains 0.07 eV"}}, "charge_levels": {"about": "Transitions between the charges that count, in eV above the perfect crystal's valence edge, so with no shallow, hydrogen-like ones. HSE06 has only the charges that r²SCAN makes stable, or nearly so, in or near its gap, at the core or in the crystal. The core's are given only within the window in which the clean core stays neutral, as judged by the clean array's bands and by opening a bond to trap two carriers.", "r²SCAN": {"crystal's_gap": 0.77, "in_the_perfect_crystal": {"+1/0": 0.19, "0/−1": 0.49}, "window": [0.15, 0.54], "at_the_core": {"+1/−1": 0.35}, "binding_eV_with_the_Fermi_level_at_the_window's_ends": [1.82, 1.8]}, "HSE06": {"crystal's_gap": 1.15, "in_the_perfect_crystal": {"+1/0": 0.19, "0/−1": 0.5, "−1/−2": 0.93}, "window": [0.17, 0.92], "at_the_core": {"+1/0": 0.52, "0/−1": 0.69}, "binding_eV_with_the_Fermi_level_at_the_window's_ends": [1.99, 1.48]}}, "by_place": {"about": "r²SCAN's binding at each unlike place that it relaxed, with the charge 0 there and in the perfect crystal.", "columns": ["x from the core's middle (Å)", "y", "the clean site's volume (% over the crystal's)", "nearest atoms", "binding (eV)"], "rows": [[0.3, -0.2, -3.4, "6 Si at 2.20–2.36 Å", 1.64], [-0.2, 1.1, -5.0, "5 Si at 2.16–2.52 Å", 1.63], [-0.8, -0.5, -5.0, "7 Si at 2.21–2.65 Å", 1.58], [-2.2, 1.0, -10.0, "6 Si at 2.23–2.44 Å", 1.0], [2.6, 2.5, 9.8, "4 Si at 2.24–2.45 Å", 0.28], [-7.4, 10.8, 0.2, "4 Si at 2.22–2.28 Å", 0.14, "between the dislocations"]]}, "structures_in_r²SCAN": {"about": "Of the main states. Atoms are given in Å from the guest, with z along the line, and at the core y normal to {111}. The crystal's nearest neighbours are 2.36 Å apart. A Löwdin charge depends on its basis, and suits only a comparison of the two places.", "clean_core": {"period_ang": 3.85, "in_7.70_ang_of_line": {"rings_of_3_4_5_or_7_atoms": {"5": 4, "7": 6}, "atoms_without_their_four_usual_neighbours": {}}, "shortest_and_longest_bonds_ang": {"Si–Si": [2.26, 2.56]}, "least_and_greatest_bond_angle_deg": [85, 134]}, "at_the_core": {"ang_from_the_core's_middle": 0.4, "side": "level with its middle", "clean_site's_Voronoi_volume_percent_over_the_crystal's": -3.4, "clean_site's_neighbours": {"Si": 4}, "electron's_potential_energy_at_the_clean_site_over_the_far_atoms'_eV": -0.01, "nearest_atoms": "6 Si at 2.20–2.36 Å", "ang_off_its_site": 0.76, "host_atoms_that_moved_over_0.3_bonds": 0, "Lowdin_charge_e": 0.48, "moment_added_to_the_cell_muB": 1.0, "guest's_Hirshfeld_moment_muB": 0.51, "atoms": ["Co 0.00 0.00 0.00", "Si 1.16 -0.83 1.68", "Si -1.07 1.28 -1.58", "Si 2.24 0.44 -0.30", "Si 0.95 -0.85 -1.95", "Si -0.84 1.11 1.87", "Si -1.77 -1.56 -0.01", "Si -0.62 0.22 -3.61", "Si 2.33 2.91 -0.16", "Si -3.19 1.01 1.99", "Si -3.20 -1.26 1.85", "Si -3.23 -1.24 -1.82", "Si -3.35 1.04 -1.82", "Si 1.24 -3.30 1.81", "Si 1.22 -3.29 -2.10", "Si -0.93 3.48 1.94", "Si -0.53 0.03 4.12", "Si -1.00 3.59 -1.90"]}, "in_the_perfect_crystal": {"nearest_atoms": "4 Si at 2.25–2.26 Å", "ang_off_its_site": 0.01, "host_atoms_that_moved_over_0.3_bonds": 0, "Lowdin_charge_e": 0.56, "moment_added_to_the_cell_muB": 2.0, "guest's_Hirshfeld_moment_muB": 1.35, "charge_correction_eV": 0.06, "atoms": ["Co 0.00 0.00 0.00", "Si -0.05 2.25 -0.10", "Si 1.13 -0.68 -1.83", "Si -2.14 -0.69 0.07", "Si 1.05 -0.82 1.82", "Si 1.12 -3.06 -1.90", "Si -2.20 -3.07 0.02", "Si -1.10 3.10 1.86", "Si 2.17 3.11 -0.03", "Si 3.29 -0.02 1.90", "Si 0.01 -0.02 3.79", "Si -3.31 0.02 -1.88", "Si 0.02 0.02 -3.81", "Si 1.12 -3.15 1.95", "Si -3.37 0.01 1.94", "Si 3.36 0.01 -1.95", "Si -1.12 3.18 -1.96"]}}, "run_times": ["r²SCAN relaxation of the host alone in the dipole's cell, with a search for lower electronic states, in our DFT code (616 atoms): 462 s on 32 vCPUs (AMD EPYC).", "a search of a defect's sites and shapes, with the learned potential PET-OMat, 2 runs (576 to 616 atoms): 203 to 244 s each on 16 vCPUs (AMD EPYC).", "r²SCAN relaxation of the defect in the dipole's cell, with a search for lower electronic states, in our DFT code, 12 runs (616 atoms): 53 to 99 s each on one H100.", "relaxations with a learned potential, and not DFT, 7 runs (576 to 616 atoms): 4 to 12 s each on one shared H100.", "r²SCAN relaxation of the host after the guest has left, in the dipole's cell, with a search for lower electronic states, in our DFT code, 4 runs (616 atoms): 31 to 48 s each on one H100.", "HSE06 single point of the defect in the dipole's cell, with a search for lower electronic states, in our DFT code, 3 runs (616 atoms): 115 to 284 s each on one H100.", "HSE06 single point of the host alone in the dipole's cell, with a search for lower electronic states, in our DFT code (616 atoms): 51 s on one H200.", "r²SCAN relaxation of carriers that the clean core traps, in the dipole's cell, with a search for lower electronic states, in our DFT code, 2 runs (616 atoms): 401 to 707 s each on 32 vCPUs (AMD EPYC).", "dielectric-dependent r²SCAN hybrid single point of the defect in the dipole's cell, with a search for lower electronic states, in our DFT code (616 atoms): 137 s on one H100.", "dielectric-dependent r²SCAN hybrid single point of the host alone in the dipole's cell, with a search for lower electronic states, in our DFT code (616 atoms): 67 s on one H200.", "r²SCAN relaxation of the host alone in the perfect supercell, with a search for lower electronic states, in our DFT code (576 atoms): 321 s on 32 vCPUs (AMD EPYC).", "r²SCAN relaxation of the defect in the perfect supercell, with a search for lower electronic states, in our DFT code, 4 runs (576 atoms): 687 to 1,013 s each on 32 vCPUs (AMD EPYC).", "r²SCAN relaxation of the defect in the perfect supercell, with a search for lower electronic states, in our DFT code, 6 runs (576 atoms): 49 to 105 s each on one H100.", "HSE06 single point of the defect in the perfect supercell, with a search for lower electronic states, in our DFT code, 4 runs (576 atoms): 67 to 84 s each on one H200.", "HSE06 single point of the host alone in the perfect supercell, with a search for lower electronic states, in our DFT code (576 atoms): 47 s on one H100.", "dielectric-dependent r²SCAN hybrid single point of the defect in the perfect supercell, with a search for lower electronic states, in our DFT code (576 atoms): 79 s on one H200.", "dielectric-dependent r²SCAN hybrid single point of the host alone in the perfect supercell, with a search for lower electronic states, in our DFT code (576 atoms): 56 s on one H200."]}